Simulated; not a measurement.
{"formula": "NiFeV4O12", "space_group": "C2", "property": "effective masses", "method": {"name": "r²SCAN+U without spin–orbit coupling or phonons, as the bare bands' conductivity masses, averaged over each edge's carriers at 300 K", "program": "The DFT code and BoltzTraP2 26.3.1"}, "notes": ["A carrier's mass is the harmonic mean over directions.", "The distance to the next band is the least at one k-point, among the states within 0.1 eV of the edge.", "A density-of-states mass is that of one band with both spins which would hold as many carriers.", "The moments are held in their order, which a real crystal may have lost at 300 K. Another order, even of nearly the same energy, can halve or double a heavy mass.", "Values are capped at 50 mₑ. A heavier mass is only rough, and the interpolation's noise can make it far too light.", "These masses can depend strongly on the U, and with the same U two codes differed by a quarter in one of our tests. Real carriers in such a crystal may hop as small polarons, which are left out.", "Coordinates of k are in the reciprocal axes of the conventional cell.", "The remaining notes are on the crystal's structure and ground state.", "In our tests on oxides, the gap in r²SCAN with a U missed measured ones by 0.5 eV on average, and was about as often too wide as too narrow.", "r²SCAN+U can choose the wrong magnetic order, or give one to a crystal that really has none."], "caution": "Some of these results are doubtful; see the notes after them.", "values": {"electron_mass_mₑ": 7.5, "electron_masses_by_direction_mₑ": {"at 14° from c": 4.1, "at 14° from the normal to the bc plane": 12, "along b": 15}, "electron_density_of_states_mass_mₑ": 8.0, "effective_density_of_conduction_states_at_300_K_per_cm3": 5.6e+20, "conduction_bottom_at": "near k = (0.78, 0, −0.29)", "distance_to_the_next_conduction_band_of_its_spin_eV": 0.0, "distance_to_the_conduction_bottom_of_the_other_spin_eV": 0.03, "hole_mass_mₑ": 18, "hole_masses_by_direction_mₑ": {"at 3° from a": 12, "along b": 13, "at 3° from the normal to the ab plane": "over 50"}, "hole_density_of_states_mass_mₑ": 8.8, "effective_density_of_valence_states_at_300_K_per_cm3": 6.5e+20, "valence_top_at": "zone-boundary point k = (1, 0, −0.5)", "distance_to_the_next_valence_band_of_its_spin_eV": 1.78, "distance_to_the_valence_top_of_the_other_spin_eV": 1.38}, "structure": {"cell": {"a": 9.927, "b": 8.966, "c": 5.78, "beta": 110.76}, "sites": [["Ni", "2a", 0, -0.0004, 0], ["Fe", "2b", 0, 0.1682, 0.5], ["V", "4c", 0.2022, 0.6761, 0.9904], ["V", "4c", 0.2038, 0.4942, 0.4945], ["O", "4c", 0.1143, 0.0039, 0.3844], ["O", "4c", 0.1168, 0.1648, 0.9008], ["O", "4c", 0.1368, 0.5935, 0.6939], ["O", "4c", 0.141, 0.5755, 0.1974], ["O", "4c", 0.1458, 0.8497, 0.9731], ["O", "4c", 0.1467, 0.3208, 0.4738]], "relaxed_in": "r²SCAN+U (U = 2.4 eV on Ni, 2.5 eV on Fe and 1 eV on V)", "starting_structure": "a calculated one from the Materials Project"}, "ground_state": {"method": "r²SCAN+U", "program": "dft", "energy_above_hull_meV_per_atom": 15, "magnetic_order": "ferromagnetic", "kind_of_order_is_decided_in_this_method": false}, "notes_on_the_results": {"notes": ["Holes, whose edge lies at the zone-boundary point k = (1, 0, −0.5): 12.4 mₑ at 3° from a, 13.2 along b and 92 at 3° from the normal to the ab plane, with a harmonic mean of 17.9. Their density-of-states mass, that of one band with both spins which would hold as many carriers as all their valleys do, is 8.80 mₑ. At the edge's own wavevector, the next band of its spin lies 2.14 eV lower. Among the states within 0.1 eV of the edge, that vertical distance falls to about 1.78 eV. The other spin's edge lies about 1.38 eV lower.", "The remaining notes are on the crystal's structure and ground state.", "The magnetic order is undecided, since the lowest states are too close to rank with confidence.", "The gap depends on the order: in r²SCAN+U and on the same k-points, another state, with opposed spins and no net moment, has a gap that is 0.06 eV wider."], "on_the_method": {"known_error": "We have no test on magnets or on bands as narrow as its electrons' and holes', whose masses depend strongly on the functional and the U, and whose real carriers often hop as small polarons."}}, "run_times": {"this_property": ["r²SCAN+U single point with band energies, 6 runs (18 atoms, 224 k-points, spin-polarised): from 37 s (bands at 1 k-point) to 1.9 min (bands at 320 k-points) on 16 vCPUs (AMD EPYC), summing to 7.1 min.", "BoltzTraP2, band interpolation and Boltzmann transport (18 atoms, 10 bands, 432 irreducible k-points): 9 s on 4 vCPUs (AMD EPYC).", "Together these used 1.9 vCPU-hours."]}}